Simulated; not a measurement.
{"formula": "K3Na2PuO6", "space_group": "C2/m", "property": "effective masses", "method": {"name": "r²SCAN without spin–orbit coupling or phonons, as the bare bands' conductivity masses, averaged over each edge's carriers at 300 K", "program": "The DFT code and BoltzTraP2 26.3.1"}, "notes": ["A carrier's mass is the harmonic mean over directions.", "The distance to the next band is the least at one k-point, among the states within 0.1 eV of the edge.", "A density-of-states mass is that of one band with both spins which would hold as many carriers.", "The moments are held in their order, which a real crystal may have lost at 300 K. Another order, even of nearly the same energy, can halve or double a heavy mass.", "In reality an actinide's 5f bands are much changed by spin–orbit coupling and by correlation, which are left out, so the figures for any edge that is made of them are only a rough guide.", "Coordinates of k are in the reciprocal axes of the conventional cell.", "The remaining notes are on the crystal's structure and ground state.", "A partly filled 5f shell has several states in r²SCAN, and a calculation can end in one that is up to 0.1 eV per atom above the lowest, with another gap and another ranking of the magnetic orders.", "r²SCAN puts the filled 5f levels of plutonium too high and the empty ones too low, so the real gap may be much wider than r²SCAN's, as it was by 1.5 to 2 eV in our tests of three dioxides.", "With spin–orbit coupling a gap in r²SCAN is usually too narrow, so it needn't be nearer the real one than the gap without.", "r²SCAN can choose the wrong magnetic order, or give one to a crystal that really has none."], "caution": "Some of these results are doubtful; see the notes after them.", "values": {"electron_mass_mₑ": 12, "electron_masses_by_direction_mₑ": {"along a": 8.5, "along b": 9.0, "normal to the ab plane": 41}, "electron_density_of_states_mass_mₑ": 8.0, "effective_density_of_conduction_states_at_300_K_per_cm3": 5.7e+20, "conduction_bottom_at": "Γ", "distance_to_the_next_conduction_band_of_its_spin_eV": 0.0, "distance_to_the_conduction_bottom_of_the_other_spin_eV": 0.18, "hole_mass_mₑ": 6.4, "hole_masses_by_direction_mₑ": {"at 2° from [101]": 4.7, "along b": 5.7, "at 5° from [10−1]": 12}, "hole_density_of_states_mass_mₑ": 6.3, "effective_density_of_valence_states_at_300_K_per_cm3": 4e+20, "valence_top_at": "zone-boundary point k = (0, 1, 0)", "distance_to_the_next_valence_band_of_its_spin_eV": 0.0, "distance_to_the_valence_top_of_the_other_spin_eV": 0.07}, "structure": {"cell": {"a": 5.96, "b": 10.272, "c": 6.313, "beta": 107.9}, "sites": [["K", "2a", 0, 0, 0], ["K", "4g", 0, 0.3203, 0], ["Na", "4h", 0, 0.166, 0.5], ["Pu", "2d", 0, 0.5, 0.5], ["O", "4i", 0.29, 0, 0.6966], ["O", "8j", 0.2039, 0.3603, 0.6913]], "relaxed_in": "r²SCAN", "starting_structure": "a calculated one from the Alexandria database"}, "ground_state": {"method": "r²SCAN", "program": "dft", "energy_above_hull_meV_per_atom": 8, "magnetic_order": "ferromagnetic", "kind_of_order_is_decided_in_this_method": false}, "notes_on_the_results": {"notes": ["The remaining notes are on the crystal's structure and ground state.", "The ground state's moments on plutonium are the spins alone, without the orbital moments that spin–orbit coupling brings. The real moments on plutonium, and their order, may be quite different, or they may vanish.", "The magnetic order is undecided, since the lowest states are too close to rank with confidence."], "on_the_method": {"known_error": "We have no test on magnets or on bands as narrow as its electrons' and holes', whose masses depend strongly on the functional, and whose real carriers often hop as small polarons."}}, "run_times": {"this_property": ["r²SCAN single point with band energies, 5 runs (12 atoms, 240 k-points, spin-polarised): from 19 s (bands at 214 k-points) to 56 s (bands at 320 k-points) on 16 vCPUs, summing to 3.5 min.", "BoltzTraP2, band interpolation and Boltzmann transport (12 atoms, 20 bands, 555 irreducible k-points): 14 s on 4 vCPUs (AMD EPYC).", "Together these used 57 vCPU-minutes."]}}